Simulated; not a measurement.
{"formula": "LaPtAuGa2", "space_group": "P4/nmm", "property": "electric field gradients and quadrupole couplings", "method": {"name": "r²SCAN", "program": "dft", "known_error": "In our tests on 74 crystals, 83 quadrupole couplings of various elements lay typically 10% from the measured ones, and within 25% four times in five, though small ones can be far off."}, "notes": ["Spin–orbit coupling is left out, which can move the gradients at and beside Pt and Au. In our tests it moved some heavy elements' by next to nothing, and Bi's in Bi₂Se₃ by over half."], "caution": "Some of these results are doubtful; see the notes after them.", "values": {"sites": null}, "structure": {"origin_choice": 2, "cell": {"a": 4.402, "c": 10.414}, "sites": [["La", "2c", 0.25, 0.25, 0.2468], ["Pt", "2a", 0.75, 0.25, 0], ["Au", "2c", 0.25, 0.25, 0.6354], ["Ga", "2b", 0.75, 0.25, 0.5], ["Ga", "2c", 0.25, 0.25, 0.8804]], "relaxed_in": "r²SCAN", "starting_structure": "a calculated one from the Open Quantum Materials Database"}, "ground_state": {"method": "r²SCAN", "program": "dft", "energy_above_hull_meV_per_atom": 39, "magnetic_order": "none"}, "notes_on_the_results": {"notes": ["The gradients are for atoms at rest. Vzz is the tensor's principal value of largest size, in 10²¹ V/m², and η its asymmetry. C_Q is the size of eQVzz/h, for ¹⁹⁷Au, which has spin 3/2 and Q = +547 mb (Stone, IAEA, INDC(NDS)-0833, 2021). A site's number counts its element's sites in the structure's order. None is given as a value, since a gradient at Au didn't settle.", "The gradient at Au didn't settle, since its Vzz of about +0.52 changes by 0.18 on a coarser mesh of k-points.", "Vzz at other sites: La +3.15, Pt +6.81, Ga1 −4.63, Ga2 −0.69.", "At another element's site that isn't called unsure, a coarser mesh of k-points may change the gradient by up to a quarter, or by 0.04 × 10²¹ V/m² where it is small.", "The remaining notes are on the crystal's structure and ground state.", "The crystal lies 39 meV per atom above another structure of this formula, one from OQMD in space group P4/nmm too but with its atoms arranged differently."]}, "run_times": {"this_property": ["r²SCAN single point with electric field gradients, 2 runs (10 atoms, 800 eV cutoff): 21 s (968 k-points) and 61 s (1,960 k-points) on 16 vCPUs (AMD EPYC)."]}}